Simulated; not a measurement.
{"formula": "CsLaTe3O8", "space_group": "P-1", "property": "electric field gradients and quadrupole couplings", "method": {"name": "r²SCAN", "program": "dft", "known_error": "In our tests on 74 crystals, 83 quadrupole couplings of various elements lay typically 10% from the measured ones, and within 25% four times in five, though small ones can be far off."}, "notes": ["The gradients are for atoms at rest. Vzz is the tensor's principal value of largest size. A coupling is the size of eQVzz/h, for the isotope's tabulated quadrupole moment Q (Stone, IAEA, INDC(NDS)-0833, 2021). A site's number counts its element's sites in the structure's order.", "Spin–orbit coupling is left out, which can move the gradients at and beside Te. In our tests it moved some heavy elements' by next to nothing, and Bi's in Bi₂Se₃ by over half.", "The remaining notes are on the crystal's structure and ground state.", "The gap in r²SCAN is typically 20 to 30% too narrow, by our tests."], "caution": "Some of these results are doubtful; see the notes after them.", "structure": {"cell": {"a": 7.442, "b": 7.449, "c": 10.8, "alpha": 110.13, "beta": 90.11, "gamma": 119.01}, "sites": [["Cs", "2i", 0.1402, 0.285, 0.4264], ["La", "1a", 0, 0, 0], ["La", "1f", 0.5, 0, 0.5], ["Te", "2i", 0.0804, 0.6239, 0.1793], ["Te", "2i", 0.4339, 0.8579, 0.8186], ["Te", "2i", 0.4369, 0.3819, 0.8201], ["O", "2i", 0.0508, 0.8439, 0.152], ["O", "2i", 0.1473, 0.7384, 0.3658], ["O", "2i", 0.202, 0.8918, 0.8462], ["O", "2i", 0.2744, 0.5389, 0.7987], ["O", "2i", 0.3081, 0.3542, 0.1528], ["O", "2i", 0.3746, 0.2319, 0.6347], ["O", "2i", 0.3843, 0.7698, 0.1677], ["O", "2i", 0.4086, 0.7785, 0.6342]], "relaxed_in": "r²SCAN", "starting_structure": "a guess, made by putting other elements into another crystal's structure, and relaxing or resizing it with learned potentials"}, "values": {"sites": {"Cs": {"Vzz_1e21_V_per_m2": -7.88, "asymmetry": 0.07, "isotope": "133Cs", "quadrupole_coupling_size_MHz": 0.653, "highest_NQR_line_MHz": 0.14}, "La1": {"Vzz_1e21_V_per_m2": 2.72, "asymmetry": 0.86, "Vzz_axis": "at 77° to its shortest bond (to O)", "isotope": "139La", "quadrupole_coupling_size_MHz": 13.6, "highest_NQR_line_MHz": 2.68}, "La2": {"Vzz_1e21_V_per_m2": -2.02, "asymmetry": 0.5, "Vzz_axis": "at 39° to its shortest bond (to O)", "isotope": "139La", "quadrupole_coupling_size_MHz": 10.1, "highest_NQR_line_MHz": 2.1}, "Te1": {"Vzz_1e21_V_per_m2": -50.4, "asymmetry": 0.59}, "Te2": {"Vzz_1e21_V_per_m2": -50.2, "asymmetry": 0.6}, "Te3": {"Vzz_1e21_V_per_m2": -52.0, "asymmetry": 0.69}, "O1": {"Vzz_1e21_V_per_m2": 11.0, "asymmetry": 0.05, "isotope": "17O", "quadrupole_coupling_size_MHz": 6.8, "highest_NQR_line_MHz": 2.04}, "O2": {"Vzz_1e21_V_per_m2": 11.4, "asymmetry": 0.22, "isotope": "17O", "quadrupole_coupling_size_MHz": 7.05, "highest_NQR_line_MHz": 2.09}, "O3": {"Vzz_1e21_V_per_m2": 11.0, "asymmetry": 0.05, "isotope": "17O", "quadrupole_coupling_size_MHz": 6.81, "highest_NQR_line_MHz": 2.04}, "O4": {"Vzz_1e21_V_per_m2": -8.82, "asymmetry": 0.71, "isotope": "17O", "quadrupole_coupling_size_MHz": 5.46, "highest_NQR_line_MHz": 1.52}, "O5": {"Vzz_1e21_V_per_m2": 11.1, "asymmetry": 0.07, "isotope": "17O", "quadrupole_coupling_size_MHz": 6.89, "highest_NQR_line_MHz": 2.06}, "O6": {"Vzz_1e21_V_per_m2": 11.5, "asymmetry": 0.25, "isotope": "17O", "quadrupole_coupling_size_MHz": 7.14, "highest_NQR_line_MHz": 2.12}, "O7": {"Vzz_1e21_V_per_m2": -8.14, "asymmetry": 0.78, "isotope": "17O", "quadrupole_coupling_size_MHz": 5.04, "highest_NQR_line_MHz": 1.38}, "O8": {"Vzz_1e21_V_per_m2": 11.4, "asymmetry": 0.22, "isotope": "17O", "quadrupole_coupling_size_MHz": 7.04, "highest_NQR_line_MHz": 2.09}}}, "ground_state": {"method": "r²SCAN", "program": "dft", "energy_above_hull_meV_per_atom": 0, "magnetic_order": "none"}, "notes_on_the_results": {"notes": ["Where the asymmetry is near 1, Vzz's sign and axis say little.", "The remaining notes are on the crystal's structure and ground state.", "The crystal's relaxation began in space group P1 with 26 atoms in the primitive cell, and ended within 0.03 Å of the higher symmetry of space group P-1."]}, "run_times": {"this_property": ["r²SCAN single point with electric field gradients (26 atoms, 100 k-points): 45 s on 16 vCPUs (Intel Xeon)."]}}